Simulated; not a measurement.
{"formula": "MgZn3S4", "space_group": "I-42m", "property": "refractive index and optical absorption", "method": {"name": "r²SCAN by independent particles, moved to HSE06's gap, without excitons, local fields, phonons or spin–orbit coupling", "program": "dft", "known_error": "In our tests on 54 crystals with direct gaps over 1.2 eV, it missed the refractive index measured below the gap by 3% on average, while Abbe numbers were about a quarter too high, and absorption near the edge was often only half the measured."}, "notes": ["The onsets share the error of HSE06's gap. In our tests on 150 semiconductors to which it gave 1 to 4 eV, HSE06 missed the measured gap by 0.3 eV on average, and was up to about 1 eV too narrow in ionic ones.", "The remaining notes are on the crystal's structure and ground state.", "The gap in r²SCAN is typically 20 to 30% too narrow, by our tests."], "values": {"refractive_index_at_long_wavelengths": 2.2, "electronic_permittivity": 4.85, "refractive_index_at_589_nm": 2.28, "birefringence_at_long_wavelengths": 0.0, "birefringence_at_589_nm": 0.0, "abbe_number": 21, "onset_of_direct_absorption_at_1_per_μm_eV": 3.64, "onset_above_band_gap_eV": 0.02, "onset_of_direct_absorption_at_10_per_μm_eV": 4.71, "direct_absorption_at_589_nm_per_μm": 0, "efficiency_of_an_ideal_solar_cell_0.5_μm_thick_by_direct_absorption_percent": 0.7}, "structure": {"cell": {"a": 5.459, "c": 10.907}, "sites": [["Mg", "2a", 0, 0, 0], ["Zn", "2b", 0, 0, 0.5], ["Zn", "4d", 0, 0.5, 0.25], ["S", "8i", 0.2423, 0.2423, 0.3718]], "relaxed_in": "r²SCAN", "starting_structure": "a calculated one from the Alexandria database"}, "ground_state": {"method": "r²SCAN", "program": "dft", "energy_above_hull_meV_per_atom": 17, "magnetic_order": "none"}, "notes_on_the_results": {"notes": ["Every transition is moved up by 0.62 eV, which makes the least direct gap 3.62 eV, as in HSE06. That is also its band gap.", "The transition across r²SCAN's least direct gap, at Γ, is allowed: its Kane energy 2|p|²/m is 10.70 eV, as a mean over polarisations. That is summed over the 3 transitions within about 0.03 eV of the lowest.", "Up to 11 eV, the mean ε₂, smoothed, has peaks of 13 at 6.9 eV and 9.2 at 8.8 eV."]}, "run_times": {"this_property": ["HSE06 single point (8 atoms, 75 k-points): 9 s on 16 vCPUs (AMD EPYC).", "r²SCAN single point with independent-particle optics, 2 runs (8 atoms, 5×5×5 k-mesh): 8 s (1 k-point for the optics, 16 empty bands) and 46 s (32 empty bands) on 4 vCPUs (AMD EPYC).", "Together these used 6.0 vCPU-minutes."]}}